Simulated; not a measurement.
{"formula": "Bi2S3", "space_group": "Pnma", "property": "relaxed structure and ground state", "method": {"name": "BEEF-vdW", "program": "VASP 6.6.1", "in_general": "The crystal is relaxed with density functional theory in VASP, a plane-wave PAW code, using BEEF-vdW, a nonlocal van der Waals functional that was trained on molecules, solids and surfaces, with spin. DFT starts from a learned potential's guess (PET-MAD or PET-OMat) where that lies near the starting structure, and from the starting structure too where the guess goes far. A few collinear magnetic orders are tried wherever a moment survives, and the relaxation keeps the starting symmetry unless such an order lowers it. All this is at 0 K, for perfectly ordered crystals, without zero-point energy, spin–orbit coupling or a Hubbard U. VASP gives the energies, forces and stresses, and our own optimiser moves the atoms and the cell, with the stress corrected for the finite cutoff.", "caveats": ["Spin–orbit coupling, which is left out, may narrow or close this gap. In our tests on 266 insulators with bismuth, pooled over methods from PBE and r²SCAN to hybrids and G₀W₀, it took 0.45 eV off the gap in the median, and up to 1.7."]}, "values": {"volume_Å3_per_atom": 27.35, "density_g_per_cm3": 6.24, "formation_energy_eV_per_atom": -0.383, "band_gap_eV": 1.49, "least_direct_gap_eV": 1.49, "magnetic_order": "none"}, "structure": {"cell": {"a": 11.923, "b": 4.049, "c": 11.331}, "sites": [["Bi", "4c", 0.0218, 0.25, 0.1723], ["Bi", "4c", 0.3476, 0.25, 0.9654], ["S", "4c", 0.0478, 0.25, 0.6291], ["S", "4c", 0.2088, 0.25, 0.3095], ["S", "4c", 0.3785, 0.25, 0.5553]], "relaxed_in": "BEEF-vdW", "starting_structure": "a measured one from the Crystallography Open Database", "before_relaxation": {"space_group": "Pnma", "cell": {"a": 11.354, "b": 3.991, "c": 11.188}, "sites": [["Bi", "4c", 0.0167, 0.25, 0.1744], ["Bi", "4c", 0.3408, 0.25, 0.9659], ["S", "4c", 0.0492, 0.25, 0.6287], ["S", "4c", 0.2171, 0.25, 0.308], ["S", "4c", 0.3752, 0.25, 0.5575]]}}, "measured": ["Measured at an unlisted temperature: a = 11.354 Å, b = 3.991 Å and c = 11.188 Å (Kyono and Kimata, American Mineralogist 89, 932, 2004; COD 9003474). The relaxed volume is 7.9% larger. In the measured cell, the relaxed fractional coordinates put every atom within 0.10 Å of its measured place."], "notes_on_the_results": {"notes": ["Relaxed Bi₂S₃: space group Pnma, 20 atoms in the primitive cell, 27.35 Å³ per atom, 6.24 g/cm³", "Neighbours: Bi1 has 6 S (3 at 2.70 to 2.72 and 3 at 3.09 to 3.14 Å) [1 more S at 3.74 Å]. Bi2 has 5 S (1 at 2.62, 2 at 2.77 and 2 at 3.02 Å) [2 more S at 3.52 Å]. S1 has 5 Bi (1 at 2.62, 2 at 3.02 and 2 at 3.14 Å). S2 has 3 Bi (1 at 2.72 and 2 at 2.77 Å). S3 has 3 Bi (2 at 2.70 and 1 at 3.09 Å, the nearest two 97° apart).", "The strongest bonds, judged by their lengths, form layers, and the shortest contact between those is S–S at 3.44 Å.", "Formation energy: −0.383 eV per atom, from rhombohedral Bi (space group R-3m) and orthorhombic S₈ (space group Fddd).", "Magnetism: no moments survive from a start with parallel spins.", "Band gap (BEEF-vdW): 1.49 eV, direct, at a point near k = (0, 0, 0.26). The valence bands are as high at a point near k = (0.4, 0, 0.03), to within 0.01 eV. Spin–orbit coupling, which is left out, may narrow or close this gap. In our tests on 266 insulators with bismuth, pooled over methods from PBE and r²SCAN to hybrids and G₀W₀, it took 0.45 eV off the gap in the median, and up to 1.7. Here k is in the reciprocal axes of the conventional cell."]}, "run_times": {"this_calculation": ["VASP, BEEF-vdW single point (20 atoms, 12 k-points, spin-polarised, light settings): 2.5 min on 32 vCPUs (AMD EPYC).", "The learned potential PET-OMat, finite-difference Hessian to precondition DFT's relaxation, 2 runs (20 atoms): 8 to 11 s each on 4 vCPUs.", "VASP, BEEF-vdW relaxation, 2 runs (20 atoms): 5.2 min (40 k-points, 3 steps) and 11 min (12 k-points, 5 steps) on 32 vCPUs (AMD EPYC).", "VASP, BEEF-vdW single point with band energies (20 atoms, 20 k-points, bands at 89 k-points): 5.8 min on 32 vCPUs (AMD EPYC).", "Together these used 13 vCPU-hours."]}}